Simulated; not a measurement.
{"formula": "YVO4", "space_group": "I4_1/amd", "property": "point defect", "of": {"defect": "Y on V's site"}, "method": {"name": "r²SCAN supercell at one k-point, searched from several starting structures in PBEsol, relaxed in VASP, given its energies by single points in our DFT code, corrected for its size, and set against HSE06's band edges, with VASP's changes of energy in a larger supercell of 96 atoms", "program": "VASP 6.6.1 for the supercells' structures, with our DFT code for their energies, our DFT code for the band edges and the permittivity, and pydefect 0.10.1 for the correction", "known_error": "This sort of defect wasn't checked systematically, but donors' levels deeper than 0.1 eV were 0.4 eV from measured ones on average, and anion vacancies' 0.6 eV; formation energies were 0.5 eV off for Schottky and Frenkel pairs, nearly all in halides, and a like calculation of neutral oxygen vacancies was 0.8 eV off; those tests had no larger supercell. All those tests but the oxygen vacancies' had VASP's energies for the supercells, and not our DFT code's. The cells weren't relaxed again in our DFT code, which would usually change the energies only slightly."}, "notes": ["Charges from +4 to −2 were calculated, in a supercell of 48 atoms whose images lie 9.5 Å apart. There, at one mean-value k-point, away from Γ, VASP relaxed 33 defect structures with PBEsol, and then, with r²SCAN, the best at each charge that the defect held. A relaxation stops, often at its first step in the second functional, once it is predicted to gain under 4 meV more in the first or 8 meV in the second, and that gain is counted. One that runs out of steps may have up to 50 meV left. The size correction (after Kumagai and Oba) uses a static permittivity of 9.3 to 14.9 by axis.", "The remaining notes are on the crystal's structure and ground state.", "In our tests on thirteen oxides of pentavalent V, the gap in r²SCAN was from 13% narrower than the measured one to 30% wider, and more often wider."], "caution": "Some of these results are doubtful; see the notes after them.", "structure": {"origin_choice": 2, "cell": {"a": 7.129, "c": 6.284}, "sites": [["Y", "4a", 0, 0.75, 0.125], ["V", "4b", 0, 0.25, 0.375], ["O", "16h", 0, 0.066, 0.2014]], "relaxed_in": "r²SCAN", "starting_structure": "a measured one from the Crystallography Open Database"}, "values": {"host_band_gap_eV": 4.49, "stable_charges": null, "transition_levels": [{"charges": "+4/+2", "above_valence_band_eV": 0.69, "below_conduction_band_eV": 3.8}, {"charges": "+2/+1", "above_valence_band_eV": 1.55, "below_conduction_band_eV": 2.94}, {"charges": "+1/0", "above_valence_band_eV": null, "below_conduction_band_eV": null}, {"charges": "0/-2", "above_valence_band_eV": null, "below_conduction_band_eV": null}], "formation_energy_with_fermi_level_at_valence_band_top_eV": {"+4": 0.11, "+3": 0.88, "+2": 1.5, "+1": 3.04, "0": null, "-2": 9.27}, "formation_energy_with_fermi_level_in_mid_gap_eV": null, "growth_for_these_energies": {"favours_the_defect": "most", "chemical_potentials_from_elements_at_0_K_eV": {"Y": -8.03, "V": -7.33}, "in_equilibrium_with": ["O₂ gas at 1000 K and 1 bar", "solid Y₂O₃ from the Materials Project"]}, "opposite_growth": {"chemical_potentials_from_elements_at_0_K_eV": {"Y": -7.99, "V": -3.98}, "in_equilibrium_with": ["solid V₉O₁₇", "solid V₆O₁₃ from the Materials Project"], "adds_to_formation_energy_eV": 3.31}, "unpaired_electrons": {"+4": 0, "+2": 2, "+1": 1, "0": 0, "-2": 0}}, "ground_state": {"method": "r²SCAN", "program": "our DFT code", "energy_above_hull_meV_per_atom": 0, "magnetic_order": "none"}, "notes_on_the_results": {"notes": ["Aligned by the mean electrostatic potential, HSE06's valence-band top lies 0.69 eV below r²SCAN's, and its conduction-band bottom 0.50 eV above r²SCAN's, whose gap is 3.30 eV with the supercell's settings. Unless it is said below, a deep level stays put while those edges move, so its depth changes by that edge's shift.", "The formation energies and levels are from single points in our DFT code with r²SCAN, at the same k-point, on the structures that VASP relaxed: the perfect cell's and the defect's at charges of +4, +3, +2, +1, 0, −1 and −2, and also as the trapped hole distorts it. The elements' energies are our DFT code's too, as the chemical potentials are. The structures, the spins, the orbitals that decide which states count, the changes in the larger supercell and the relaxation that follows a capture are VASP's. So are r²SCAN's own gap and band edges above.", "With r²SCAN, VASP also relaxed the states that are stable or nearly so in a larger supercell, of 96 atoms whose images lie 11.9 Å apart, and corrected them likewise. That changed their energies by −0.38 eV at +4, +0.06 eV at +3, −0.05 eV at +2, 0.00 eV at +1, +0.02 eV at 0, −0.05 eV at −1, +0.04 eV at −1 with the hole trapped, +0.03 eV at −1 with the hole trapped in another way and −0.20 eV at −2. The results include those changes, while the structures, the relaxation that follows a capture and any other state's energy are the first cell's. Counting from the valence-band top, the first cell alone gave (+4/+3) at 0.32 eV; (+3/+2) at 0.73 eV; (+2/+1) at 1.50 eV; (+1/−1) at 2.10 eV; (−1/−2) at 2.22 eV. Not all of that is settled. A still larger cell might move (+4/+2) and the formation energy by up to as much again, either way.", "The level (+4/+2) takes more than one electron at once, but there the charge +3 lies 0.07 eV higher, so near that a negative U isn't shown.", "At a charge of −2, it has 4 O at 2.07 Å, where V had 4 O at 1.71 Å. At a charge of +1, with one unpaired electron and 90% of the atoms' spin on two O, it has 6 O at 2.05 to 2.48 Å, where V had 4 O at 1.71 Å, and lies 1.5 Å off the site, and one O atom has moved 1.5 Å off its site, and two O have formed a bond of 1.37 Å. At a charge of +2, with two unpaired electrons and 83% of the atoms' spin on two O, it has 4 O at 2.04 to 2.30 Å, where V had 4 O at 1.71 Å (of which 2 O are now 2.75 to 3.33 Å away), and lies 2.0 Å off the site, and one O atom has moved 1.4 Å towards the defect's site, and two O have formed a bond of 1.24 Å. At a charge of +4, it has 8 O at 2.25 to 2.48 Å, where V had 4 O at 1.71 Å, and lies 2.1 Å off the site, and 2 O atoms have moved 1.3 to 1.6 Å off their sites, and two O have formed a bond of 1.43 Å.", "At a charge of 0 it or the atoms near it can rearrange, but the best such structure that was found misses being stable by 0.49 eV where it comes nearest: it has 4 O at 2.06 to 2.22 Å, where V had 4 O at 1.71 Å, and lies 1.2 Å off the site, and one O atom has moved 1.6 Å off its site, and two O have formed a bond of 1.49 Å.", "No figures are given for its capture of an electron at a charge of −1, since the larger supercell changed the energies of the two charges very unequally, but the atoms' relaxation between them was calculated only in the smaller one.", "The closed shell at a charge of 0 came out unstable beside a stable open one, from whose structure it wasn't started. So a lower form or spin of it may have been missed, and its energy and levels aren't settled. That charge may be the lowest in mid-gap, so the energy there isn't settled.", "These numbers aren't settled, and are only for information. The charges that came out stable are +4, +2, +1 and −2. With the Fermi level at the valence-band top, the formation energy came out at 5.61 eV at a charge of 0. Counted from the valence-band top, the runs put the level (+1/−2) at 2.07 eV. In mid-gap the formation energy came out at 4.77 eV.", "With the Fermi level at the valence-band top, the formation energy is 7.28 eV at a charge of −1. By these runs that charge is never stable.", "O₂ is taken as no richer than at 1000 K and 1 bar, and all else is at 0 K. The supercell's shape and volume were held, and the strain around this Y reaches its images, so the formation energies may be too high or too low.", "The size correction reaches 3.1 eV in the first supercell, so the energy at a charge of +4 and +3 is less sure. Each charge's spin was chosen at a k-point that splits degenerate levels, and in PBEsol unless another came close there, so a higher one may be the true one. At a charge of +2 and +4 it has moved so far that it is really an interstitial beside a vacancy. This Y has no valence electron left to give once the defect's charge is −2, so at +4 the further holes are on the host's atoms. Only the nearest neighbours are listed, so longer bonds may be left out. Where Y has a partly filled d shell, its levels are less sure, since r²SCAN misplaces such a shell. In such a compound of V, HSE06's gap may be too wide as well as too narrow, and the levels' depths err with it. The edges' error also passes into the formation energies of charged states, and of those with a shallow or localised carrier.", "The remaining notes are on the crystal's structure and ground state.", "Only estimates put some other structures of this formula higher, so one may still be lower. They rest on stored DFT results in our DFT code's r²SCAN and our DFT code's r²SCAN+rVV10, shifted by a fit to the scale of our DFT code's r²SCAN. Only the shift depends on structures that a learned potential relaxed."]}, "run_times": {"this_property": ["Our DFT code, r²SCAN single point, 10 runs: from 3 s (12 atoms, 4×4×4 k-mesh) to 36 s (48 atoms, 1 k-point, spin-polarised, charged cell) on 4 vCPUs (Intel Xeon), summing to 3.9 min.", "Our DFT code, HSE06 single point with band energies (12 atoms, 32 k-points, bands at 1 k-point): 10 s on 16 vCPUs (AMD EPYC 9R45).", "Our DFT code, r²SCAN single point with band energies, 2 runs (12 atoms, 5×5×5 k-mesh): 7 s (bands at 4 k-points) and 15 s (bands at 14 k-points) on 4 vCPUs (Intel Xeon).", "Our DFT code, r²SCAN DFPT Γ-point phonons, permittivity and Born charges with their ground state (12 atoms, 4×4×4 k-mesh, further k-points of its own for the field's response): 44 s on 4 vCPUs (Intel Xeon).", "pydefect, finite-size charge corrections, 50 runs: 2 to 5 s each on 4 vCPUs, summing to 1.9 min.", "Its runs, timed or not, include those on the perfect crystal, and any on an element, but not those behind its hull of competing phases."]}}